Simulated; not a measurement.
{"formula": "KMgMoCl6", "space_group": "P-31c", "property": "magnetic ground state among collinear orders", "method": {"name": "r²SCAN+U+rVV10 (U = 2.7 eV on Mo)", "program": "dft", "known_error": "On oxides and halides with a U in our tests, it told rightly whether a magnet has a net moment or is an antiferromagnet in 158 of 184, missed measured ordered moments by 0.3 μB on average, and gave an order to 10 of 11 that really have none. Its competing phases and elements may have used any of our builds. Put on one zero, their energies agreed within 0.13 meV per atom in nine of ten, but about one magnetic run in fifty ended in another state."}, "notes": ["The moments are spins alone, and a site's is that within a sphere whose radius is about 0.4 of its atom's shortest bond. That holds only a third to three quarters of a 4d or 5d ion's spin."], "caution": "Some of these results are doubtful; see the notes after them.", "structure": {"cell": {"a": 6.42, "c": 13.605}, "sites": [["K", "2b", 0, 0, 0], ["Mg", "2c", "1/3", "2/3", 0.25], ["Mo", "2d", "2/3", "1/3", 0.25], ["Cl", "12i", 0.0028, 0.3657, 0.6464]], "relaxed_in": "r²SCAN+U+rVV10 (U = 2.7 eV on Mo)", "starting_structure": "a calculated one from the Alexandria database"}, "values": {"magnetic_order": "ferromagnetic", "kind_of_order_is_decided_in_this_method": false, "net_moment_μB_per_formula_unit": 3.0, "magnetisation_T": 0.14, "site_moments_μB": {"Mo": 2.16}, "list_of_orders": [{"order": "spins opposed in 2/3 of the Mo–Mo pairs at 6.42 Å and 2/3 at 7.75 Å", "energy_meV_per_magnetic_atom": -0.3}, {"order": "spins opposed in 2/3 of the Mo–Mo pairs at 6.42 Å and half at 7.75 Å", "energy_meV_per_magnetic_atom": -0.3}, {"order": "spins opposed in 2/3 of the Mo–Mo pairs at 6.42 Å and 1/3 at 7.75 Å", "energy_meV_per_magnetic_atom": -0.3}, {"order": "spins opposed in none of the Mo–Mo pairs at 6.42 Å and all at 7.75 Å", "energy_meV_per_magnetic_atom": -0.1}, {"order": "parallel spins", "energy_meV_per_magnetic_atom": 0}]}, "ground_state": {"method": "r²SCAN+U+rVV10", "program": "dft", "energy_above_hull_meV_per_atom": 3}, "notes_on_the_results": {"notes": ["By their coarse meshes of k-points, the list's energies can be several meV off.", "The lowest orders that were compared lie within 1 meV per magnetic atom of each other, so in this method the crystal would order only below about 10 K, if at all, unless other pairs of spins couple more strongly.", "The magnetic order is undecided, since the lowest states are too close to rank with confidence. One of them has opposed spins and no net moment, and the values are for another.", "No state is clearly lower than this one, of those found from seven collinear starts. The list's distances and energies, per Mo, are from rougher runs with fewer k-points, on the structure relaxed from parallel spins. With the two compared states relaxed and with the full k-points, the lowest of them lies 0.1 meV per Mo below this state, which is too little to count. In the rougher runs, an opposed order at −0.3 meV per Mo has a gap in r²SCAN+U+rVV10 that is 0.05 eV wider than parallel spins'. The list leaves out further states, from 0.0 up.", "The gap in r²SCAN+U+rVV10 may be too narrow, but a U on Mo or W can also open a gap in a crystal that is really a metal."]}}